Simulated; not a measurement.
{"series": "Zn0.67Mg0.33O with 2n Ga on cation sites and n cation vacancies, in a cell of 48 formula units, stress-free", "what_changes": "the number n", "about": "These values are gathered from the members' own records, and the series may have further members that aren't given here. A pair of members is compared in the methods that have both. The methods disagree on it if two put it in opposite orders, each by more than any stated margin, and it's otherwise too close to tell if one is within that margin. Signs are counted likewise. A percentage is null where the mean size is within the margin. Agreement between methods doesn't show that they're right.", "quantities": [{"quantity": "the rock salt phase's energy over the wurtzite phase's, in meV per formula unit", "methods_and_checks": ["DFT, from structures that the learned potential PET-MAD proposed. Each semilocal functional has its own relaxations, and any other method is a single point on those of r²SCAN+rVV10. Rock salt's cations are always quasi-random. The nearest checks against measurements follow, for r²SCAN+rVV10. The dopant's share past which rock salt is lower than wurtzite, against where it first appears in films: 33% off on 4 values (mark 25%). This missed our marks. It's 49% against 35 to 40% in AlScN, 37% against 58% in ZnMgO, and 19% against 30% in AlCrN."], "members": [{"member": "n = 0 (Zn32Mg16O48)", "r²SCAN+rVV10": 15.5, "r²SCAN": 65.0, "PBEsol": 72.9, "LDA": 50.8, "HSE06": 116.6}, {"member": "n = 1 (Zn29Mg16Ga2O48)", "r²SCAN+rVV10": -10.6, "r²SCAN": 38.1, "PBEsol": 44.2, "LDA": 19.2, "HSE06": 89.2}, {"member": "n = 2 (Zn26Mg16Ga4O48)", "r²SCAN+rVV10": -33.0, "r²SCAN": 13.8, "PBEsol": 18.4, "LDA": -8.1, "HSE06": 62.5}, {"member": "n = 3 (Zn23Mg16Ga6O48)", "r²SCAN+rVV10": -53.7, "r²SCAN": -6.8, "PBEsol": -4.7, "LDA": -35.1, "HSE06": 43.1}], "agreement": {"margin": 2.0, "all methods": {"on_each_member's_sign": {"agree": 1, "disagree": 3}, "on_each_pair's_order": {"agree": 6, "disagree": 0}}, "r²SCAN against r²SCAN+rVV10": {"on_each_member's_sign": {"agree": 2, "disagree": 2}, "on_each_pair's_order": {"agree": 6, "disagree": 0}, "mean_difference": 48.0, "mean_absolute_difference_as_percent_of_the_mean_size": 170.1, "mean_absolute_difference_in_changes_between_members_as_percent_of_their_mean_size": 4.3}, "PBEsol against r²SCAN+rVV10": {"on_each_member's_sign": {"agree": 2, "disagree": 2}, "on_each_pair's_order": {"agree": 6, "disagree": 0}, "mean_difference": 53.2, "mean_absolute_difference_as_percent_of_the_mean_size": 188.5, "mean_absolute_difference_in_changes_between_members_as_percent_of_their_mean_size": 12.4}, "LDA against r²SCAN+rVV10": {"on_each_member's_sign": {"agree": 3, "disagree": 1}, "on_each_pair's_order": {"agree": 6, "disagree": 0}, "mean_difference": 27.1, "mean_absolute_difference_as_percent_of_the_mean_size": 96.3, "mean_absolute_difference_in_changes_between_members_as_percent_of_their_mean_size": 23.9}, "HSE06 against r²SCAN+rVV10": {"on_each_member's_sign": {"agree": 1, "disagree": 3}, "on_each_pair's_order": {"agree": 6, "disagree": 0}, "mean_difference": 98.3, "mean_absolute_difference_as_percent_of_the_mean_size": 348.6, "mean_absolute_difference_in_changes_between_members_as_percent_of_their_mean_size": 8.6}}}, {"quantity": "the wurtzite phase's gap, in eV", "methods_and_checks": ["DFT, from structures that the learned potential PET-MAD proposed. Each semilocal functional has its own relaxations, and any other method is a single point on those of r²SCAN+rVV10. The gap counts a defect's level. The nearest checks against measurements follow. The HSE06 gap, against AlScN, AlBN, AlYN and ZnMgO films: 12% off on 13 values (mark 10%); the changes are 39% off; 7 of 8 go the right way. This missed our marks."], "members": [{"member": "n = 0 (Zn32Mg16O48)", "r²SCAN+rVV10": 2.03, "r²SCAN": 2.07, "PBEsol": 1.48, "LDA": 1.59, "HSE06": 3.34}, {"member": "n = 1 (Zn29Mg16Ga2O48)", "r²SCAN+rVV10": 1.57, "r²SCAN": 1.59, "PBEsol": 1.02, "LDA": 1.14, "HSE06": 2.77}, {"member": "n = 2 (Zn26Mg16Ga4O48)", "r²SCAN+rVV10": 1.56, "r²SCAN": 1.55, "PBEsol": 0.98, "LDA": 1.11, "HSE06": 2.76}, {"member": "n = 3 (Zn23Mg16Ga6O48)", "r²SCAN+rVV10": 1.85, "r²SCAN": 1.86, "PBEsol": 1.25, "LDA": 1.39, "HSE06": 3.05}], "agreement": {"margin": 0.03, "all methods": {"on_each_member's_sign": {"agree": 4, "disagree": 0}, "on_each_pair's_order": {"agree": 5, "disagree": 0, "too_close_to_tell": 1}}, "r²SCAN against r²SCAN+rVV10": {"on_each_member's_sign": {"agree": 4, "disagree": 0}, "on_each_pair's_order": {"agree": 5, "disagree": 0, "too_close_to_tell": 1}, "mean_difference": 0.015, "mean_absolute_difference_as_percent_of_the_mean_size": 1.1, "mean_absolute_difference_in_changes_between_members_as_percent_of_their_mean_size": 9.5}, "PBEsol against r²SCAN+rVV10": {"on_each_member's_sign": {"agree": 4, "disagree": 0}, "on_each_pair's_order": {"agree": 5, "disagree": 0, "too_close_to_tell": 1}, "mean_difference": -0.57, "mean_absolute_difference_as_percent_of_the_mean_size": 32.5, "mean_absolute_difference_in_changes_between_members_as_percent_of_their_mean_size": 10.7}, "LDA against r²SCAN+rVV10": {"on_each_member's_sign": {"agree": 4, "disagree": 0}, "on_each_pair's_order": {"agree": 5, "disagree": 0, "too_close_to_tell": 1}, "mean_difference": -0.445, "mean_absolute_difference_as_percent_of_the_mean_size": 25.4, "mean_absolute_difference_in_changes_between_members_as_percent_of_their_mean_size": 5.9}, "HSE06 against r²SCAN+rVV10": {"on_each_member's_sign": {"agree": 4, "disagree": 0}, "on_each_pair's_order": {"agree": 5, "disagree": 0, "too_close_to_tell": 1}, "mean_difference": 1.23, "mean_absolute_difference_as_percent_of_the_mean_size": 70.0, "mean_absolute_difference_in_changes_between_members_as_percent_of_their_mean_size": 19.5}}}, {"quantity": "the barrier to uniform reversal by the layered hexagonal structure, in meV per formula unit", "methods_and_checks": ["DFT, from structures that the learned potential PET-MAD proposed. Each semilocal functional has its own relaxations, and any other method is a single point on those of r²SCAN+rVV10. A barrier is its top over the starting state, so it leaves out the larger climb from any lower structure on the way. Barriers have no measured values. The nearest checks against measurements follow, for r²SCAN+rVV10. The steepest slope of a uniform reversal's energy against its polarisation, in stress-free cells, against alloy films' coercive fields: 4.0 times as large on 9 values (mark 50%). This missed our marks. In clamped AlScN it's 6 times. Films switch by nuclei and moving walls. That slope's relative changes, against those of coercive fields: the changes are 39% off; 12 of 14 go the right way. This met our marks."], "members": [{"member": "n = 0 (Zn32Mg16O48)", "r²SCAN+rVV10": 51.2, "r²SCAN": 59.8, "PBEsol": 59.3, "LDA": 56.4, "HSE06": 70.0}, {"member": "n = 1 (Zn29Mg16Ga2O48)", "r²SCAN+rVV10": 37.7, "r²SCAN": 46.4, "PBEsol": 45.7, "LDA": 41.2, "HSE06": 56.4}, {"member": "n = 2 (Zn26Mg16Ga4O48)", "r²SCAN+rVV10": 27.9, "r²SCAN": 33.2, "PBEsol": 30.1, "LDA": 27.7, "HSE06": 38.1}, {"member": "n = 3 (Zn23Mg16Ga6O48)", "r²SCAN+rVV10": 26.0, "r²SCAN": 32.0, "PBEsol": 28.5, "LDA": 25.4, "HSE06": 37.2}], "agreement": {"margin": 2.0, "all methods": {"on_each_member's_sign": {"agree": 4, "disagree": 0}, "on_each_pair's_order": {"agree": 5, "disagree": 0, "too_close_to_tell": 1}}, "r²SCAN against r²SCAN+rVV10": {"on_each_member's_sign": {"agree": 4, "disagree": 0}, "on_each_pair's_order": {"agree": 5, "disagree": 0, "too_close_to_tell": 1}, "mean_difference": 7.15, "mean_absolute_difference_as_percent_of_the_mean_size": 20.0, "mean_absolute_difference_in_changes_between_members_as_percent_of_their_mean_size": 15.0}, "PBEsol against r²SCAN+rVV10": {"on_each_member's_sign": {"agree": 4, "disagree": 0}, "on_each_pair's_order": {"agree": 5, "disagree": 0, "too_close_to_tell": 1}, "mean_difference": 5.2, "mean_absolute_difference_as_percent_of_the_mean_size": 14.6, "mean_absolute_difference_in_changes_between_members_as_percent_of_their_mean_size": 27.2}, "LDA against r²SCAN+rVV10": {"on_each_member's_sign": {"agree": 4, "disagree": 0}, "on_each_pair's_order": {"agree": 5, "disagree": 0, "too_close_to_tell": 1}, "mean_difference": 1.97, "mean_absolute_difference_as_percent_of_the_mean_size": 6.7, "mean_absolute_difference_in_changes_between_members_as_percent_of_their_mean_size": 24.7}, "HSE06 against r²SCAN+rVV10": {"on_each_member's_sign": {"agree": 4, "disagree": 0}, "on_each_pair's_order": {"agree": 5, "disagree": 0, "too_close_to_tell": 1}, "mean_difference": 14.7, "mean_absolute_difference_as_percent_of_the_mean_size": 41.2, "mean_absolute_difference_in_changes_between_members_as_percent_of_their_mean_size": 39.0}}}, {"quantity": "the barrier on the lowest free path found, in meV per formula unit", "methods_and_checks": ["DFT, from structures that the learned potential PET-MAD proposed. Each semilocal functional has its own relaxations, and any other method is a single point on those of r²SCAN+rVV10. A barrier is its top over the starting state, so it leaves out the larger climb from any lower structure on the way. On a free path the rows of atoms needn't reverse in step, so its barrier depends on the cell's size. The main method is r²SCAN+rVV10. The other methods have only the saddle that is highest in the main one. Barriers have no measured values. The nearest checks against measurements follow, for r²SCAN+rVV10. The steepest slope of a uniform reversal's energy against its polarisation, in stress-free cells, against alloy films' coercive fields: 4.0 times as large on 9 values (mark 50%). This missed our marks. In clamped AlScN it's 6 times. Films switch by nuclei and moving walls. That slope's relative changes, against those of coercive fields: the changes are 39% off; 12 of 14 go the right way. This met our marks."], "members": [{"member": "n = 0 (Zn32Mg16O48)", "note": "Its rows are in step at its top.", "r²SCAN+rVV10": 51.1, "r²SCAN": 59.8, "PBEsol": 59.3, "LDA": 56.3, "HSE06": 70.0}, {"member": "n = 1 (Zn29Mg16Ga2O48)", "r²SCAN+rVV10": 33.8, "r²SCAN": 42.4, "PBEsol": 41.8, "LDA": 37.2, "HSE06": 52.1}, {"member": "n = 2 (Zn26Mg16Ga4O48)", "r²SCAN+rVV10": 18.4, "r²SCAN": 17.8, "PBEsol": 14.9, "LDA": 16.2, "HSE06": 17.6}, {"member": "n = 3 (Zn23Mg16Ga6O48)", "r²SCAN+rVV10": 17.7, "r²SCAN": 17.5, "PBEsol": 14.9, "LDA": 15.7, "HSE06": 17.8}], "agreement": {"margin": 2.0, "all methods": {"on_each_member's_sign": {"agree": 4, "disagree": 0}, "on_each_pair's_order": {"agree": 5, "disagree": 0, "too_close_to_tell": 1}}, "r²SCAN against r²SCAN+rVV10": {"on_each_member's_sign": {"agree": 4, "disagree": 0}, "on_each_pair's_order": {"agree": 5, "disagree": 0, "too_close_to_tell": 1}, "mean_difference": 4.12, "mean_absolute_difference_as_percent_of_the_mean_size": 15.0, "mean_absolute_difference_in_changes_between_members_as_percent_of_their_mean_size": 31.7}, "PBEsol against r²SCAN+rVV10": {"on_each_member's_sign": {"agree": 4, "disagree": 0}, "on_each_pair's_order": {"agree": 5, "disagree": 0, "too_close_to_tell": 1}, "mean_difference": 2.47, "mean_absolute_difference_as_percent_of_the_mean_size": 18.6, "mean_absolute_difference_in_changes_between_members_as_percent_of_their_mean_size": 39.7}, "LDA against r²SCAN+rVV10": {"on_each_member's_sign": {"agree": 4, "disagree": 0}, "on_each_pair's_order": {"agree": 5, "disagree": 0, "too_close_to_tell": 1}, "mean_difference": 1.1, "mean_absolute_difference_as_percent_of_the_mean_size": 10.6, "mean_absolute_difference_in_changes_between_members_as_percent_of_their_mean_size": 23.9}, "HSE06 against r²SCAN+rVV10": {"on_each_member's_sign": {"agree": 4, "disagree": 0}, "on_each_pair's_order": {"agree": 5, "disagree": 0, "too_close_to_tell": 1}, "mean_difference": 9.13, "mean_absolute_difference_as_percent_of_the_mean_size": 31.5, "mean_absolute_difference_in_changes_between_members_as_percent_of_their_mean_size": 66.9}}}, {"quantity": "the polarisation that reverses by the layered hexagonal structure, in μC/cm²", "methods_and_checks": ["DFT, from structures that the learned potential PET-MAD proposed. Each semilocal functional has its own relaxations, and any other method is a single point on those of r²SCAN+rVV10. The nearest checks against measurements follow, for r²SCAN+rVV10. The polarisation, against the remanent one of AlScN, AlBN, AlYN, AlGdN, GaScN and ZnMgO films: 7% off on 15 values (mark 10%); the changes are 37% off; 6 of 6 go the right way. This met our marks."], "members": [{"member": "n = 0 (Zn32Mg16O48)", "r²SCAN+rVV10": 82.5, "r²SCAN": 82.2, "PBEsol": 82.6, "LDA": 84.9}, {"member": "n = 1 (Zn29Mg16Ga2O48)", "r²SCAN+rVV10": 81.3, "r²SCAN": 81.2, "PBEsol": 81.4, "LDA": 83.5}, {"member": "n = 2 (Zn26Mg16Ga4O48)", "r²SCAN+rVV10": 74.4, "r²SCAN": 74.8, "PBEsol": 74.8, "LDA": 76.3}, {"member": "n = 3 (Zn23Mg16Ga6O48)", "r²SCAN+rVV10": 73.4, "r²SCAN": 74.0, "PBEsol": 73.9, "LDA": 75.3}], "agreement": {"margin": 0.3, "all methods": {"on_each_member's_sign": {"agree": 4, "disagree": 0}, "on_each_pair's_order": {"agree": 6, "disagree": 0}}, "r²SCAN against r²SCAN+rVV10": {"on_each_member's_sign": {"agree": 4, "disagree": 0}, "on_each_pair's_order": {"agree": 6, "disagree": 0}, "mean_difference": 0.15, "mean_absolute_difference_as_percent_of_the_mean_size": 0.4, "mean_absolute_difference_in_changes_between_members_as_percent_of_their_mean_size": 9.4}, "PBEsol against r²SCAN+rVV10": {"on_each_member's_sign": {"agree": 4, "disagree": 0}, "on_each_pair's_order": {"agree": 6, "disagree": 0}, "mean_difference": 0.275, "mean_absolute_difference_as_percent_of_the_mean_size": 0.4, "mean_absolute_difference_in_changes_between_members_as_percent_of_their_mean_size": 4.4}, "LDA against r²SCAN+rVV10": {"on_each_member's_sign": {"agree": 4, "disagree": 0}, "on_each_pair's_order": {"agree": 6, "disagree": 0}, "mean_difference": 2.1, "mean_absolute_difference_as_percent_of_the_mean_size": 2.7, "mean_absolute_difference_in_changes_between_members_as_percent_of_their_mean_size": 5.3}}}]}